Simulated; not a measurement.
{"formula": "CoI2", "space_group": "P-3m1", "property": "a calculation that gave no result", "of": "the paramagnet's gap, local moment and mass enhancement, from its frontier d bands alone", "method": {"name": "DMFT on the frontier bands, starting from the crystal as relaxed in r²SCAN+U+rVV10 (U = 2.3 eV on Co)", "program": "Quantum ESPRESSO 7.5", "settings": {"bands": "r2scan", "kelvin": 600}, "in_general": "Dynamical mean-field theory, by quantum Monte Carlo without magnetic order, on only the r²SCAN d bands at the Fermi level, which must stand apart. U and J come from the constrained RPA, raised by 15% (PBEsol's by 30%) where only some d orbitals count. Only density–density terms are kept. Correlations between atoms, spin–orbit coupling and other bands, which may narrow a gap, are left out. Quantum ESPRESSO gives the bands, our DFT code U and J, w2dynamics the impurity's solution, and TRIQS the lattice sums. Our own scripts choose the bands, run the loop, fit the self-energy, and derive gaps, masses and γ."}, "notes": ["Its times may leave out other runs that it had begun."], "structure": {"cell": {"a": 4.039, "c": 6.642}, "sites": [["Co", "1a", 0, 0, 0], ["I", "2d", "1/3", "2/3", 0.2357]], "relaxed_in": "r²SCAN+U+rVV10 (U = 2.3 eV on Co)", "starting_structure": "a calculated one from the Materials Project"}, "notes_on_the_results": {"notes": ["In r²SCAN without spin, Co's d bands at the Fermi level lie too near its other d bands to be treated without them, given Hund's coupling, and other bands cross those."]}, "run_times": {"this_calculation": ["Quantum ESPRESSO, r²SCAN ground state and orbital-projected bands (3 atoms): 1.8 min on 16 vCPUs (AMD EPYC)."]}}